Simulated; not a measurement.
{"formula": "CaNi2Ge2", "space_group": "I4/mmm", "property": "electric field gradients and quadrupole couplings", "method": {"name": "r²SCAN", "program": "dft", "known_error": "In our tests on 74 crystals, 83 quadrupole couplings of various elements lay typically 10% from the measured ones, and within 25% four times in five, though small ones can be far off."}, "notes": ["The gradients are for atoms at rest. Vzz is the tensor's principal value of largest size. A coupling is the size of eQVzz/h, for the isotope's tabulated quadrupole moment Q (Stone, IAEA, INDC(NDS)-0833, 2021)."], "caution": "Some of these results are doubtful; see the notes after them.", "values": {"sites": {"Ca": {"Vzz_1e21_V_per_m2": -0.75, "asymmetry": 0.0, "Vzz_axis": "along c", "isotope": "43Ca", "quadrupole_coupling_size_MHz": 0.744, "highest_NQR_line_MHz": 0.159}, "Ni": {"Vzz_1e21_V_per_m2": null}, "Ge": {"Vzz_1e21_V_per_m2": 7.95, "asymmetry": 0.0, "isotope": "73Ge", "quadrupole_coupling_size_MHz": 37.7, "highest_NQR_line_MHz": 6.28}}}, "structure": {"cell": {"a": 4.049, "c": 9.97}, "sites": [["Ca", "2a", 0, 0, 0], ["Ni", "4d", 0, 0.5, 0.25], ["Ge", "4e", 0, 0, 0.3681]], "relaxed_in": "r²SCAN", "starting_structure": "a calculated one from the Materials Project"}, "ground_state": {"method": "r²SCAN", "program": "dft", "energy_above_hull_meV_per_atom": 0, "magnetic_order": "none"}, "notes_on_the_results": {"notes": ["In 10²¹ V/m², Vzz comes out as +0.06 (asymmetry 0.00) at Ni. That isn't given as a value, since it changes much with the k-points.", "At Ge, a coarser mesh of k-points may change the gradient by up to a quarter, or by 0.04 × 10²¹ V/m² where it is small."]}, "run_times": {"this_property": ["r²SCAN single point with electric field gradients, 2 runs (5 atoms): 14 s (2,304 k-points) and 25 s (4,800 k-points) on 4 vCPUs (Intel Xeon)."]}}